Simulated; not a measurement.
{"material": "α-In₂Se₃ (fourfold side up) on α-In₂Se₃ (fourfold side down), antiparallel, with added electrons or holes", "series": ["α-In₂Se₃ (fourfold side up) on α-In₂Se₃ (fourfold side down), antiparallel: the density of added electrons changes"], "method": "Plane-wave PAW DFT in VASP, for free-standing layers, in r²SCAN+rVV10, rev-vdW-DF2, rev-vdW-DF2 with spin–orbit coupling and LDA at 380 eV and 24×24 k-points. Each method's structures were relaxed with no field or carriers, and their atoms are held, so only the electrons respond. Electrons are added, or for a negative density taken away, with Fermi–Dirac fillings at 300 K and a truncated Coulomb interaction. So their field is the same on both sides, as between two distant, equal gates. A point is null where that field would pull the electrons out into the vacuum. Energies are the electrons' free energies. There is no magnetism, and spin–orbit coupling only where it's named, though it can decide which valleys the carriers fill. VASP's BRMIX warning comes at the first mixing, since the runs start from neutral atoms. At +0.3×10¹³ electrons/cm² the carriers can fill light pockets, so all but the energies are from 42×42 k-points. Each layer's type of structure is assumed, and it may never have been made in that form. The FFT grids are set by hand, so that compared runs share them, and VASP warns wherever one is under its accurate size.", "definitions": "A stacking's letters are its planes' sites from the bottom, with capitals for the anions and a space between layers. Two layers are parallel if the sites run the same way from the first plane of each to its second. In the eclipsed stacking the facing anions lie over each other, and the hollow ones are a third and two thirds of the cell's long diagonal from it. The bridge lies midway between the hollows. The second hollow is the first's mirror image, with the opposite steps. The potential's step is the electrostatic potential in the vacuum above less that below, and so is positive where the dipole points up. With carriers, each side's sloping potential is carried on to the plane midway between the outermost atoms. Each list runs over the stated points.", "known_errors": ["Against measurements, r²SCAN+rVV10's mean absolute error, as a share of their mean, is 38% for the steps of MoS₂'s and WSe₂'s bilayers with up to 5×10¹² carriers/cm² (Deb et al., arXiv:2206.12215; 9 values, mostly too high; 82% in changes between like cases, with 8 of 13 the right way; mark missed). The marks are our own, and were set beforehand. In rev-vdW-DF2 with spin–orbit coupling the error is 52%, with 13 of those changes the right way. Those devices had one gate, where this calculation has two, and their authors warn that the probe underestimates the step under a gate.", "With the atoms held, the lattice's own response is missing."], "added_electrons_1e13_per_cm2": [-3, -1, -0.3, 0, 0.3, 1, 3], "first hollow (AbBcA BaCcB)": {"potential's_step_mV": {"r²SCAN+rVV10": [7.8, 12.1, 15.5, 17.4, 16.4, 13.9, 10.4], "LDA": [32.3, 37.4, 39.7, 40.8, 39.2, 35.4, 27.4]}, "carriers'_share_on_each_layer_from_the_bottom": {"r²SCAN+rVV10": [[0.52, 0.48], [0.53, 0.47], [0.54, 0.46], null, [0.49, 0.51], [0.49, 0.51], [0.49, 0.51]], "LDA": [[0.53, 0.47], [0.53, 0.47], [0.54, 0.46], null, [0.48, 0.52], [0.48, 0.52], [0.48, 0.52]]}, "Fermi_level_over_the_carriers'_band_edge_meV": {"r²SCAN+rVV10": [22.0, 53.0, 84.0, null, 35.0, 122.0, 326.0], "LDA": [34.0, 66.0, 98.0, null, 50.0, 155.0, 395.0]}}, "energies_meV_per_cell": {"the bridge over the first hollow (AbBcA BaCcB)": {"r²SCAN+rVV10": [21.94, 22.02, 21.98, 21.96, 21.97, 21.97, 21.61], "LDA": [25.59, 25.4, 25.27, 25.21, 25.22, 25.18, 24.74]}}, "r²SCAN+rVV10_structure_of_the_first_hollow": {"cell_A": [[3.4881, -2.0138, 0.0], [3.4881, 2.0138, 0.0], [0.0, 0.0, 31.0]], "fractional_positions": {"Se": "0.0000 0.0000 0.2326; 0.3333 0.3333 0.3537; 0.0000 0.0000 0.4504; 0.3333 0.3333 0.5496; 0.6667 0.6667 0.6463; 0.3333 0.3333 0.7674", "In": "0.3333 0.3333 0.2727; 0.6667 0.6667 0.4081; 0.0000 0.0000 0.5920; 0.6667 0.6667 0.7273"}}, "run_times": ["r²SCAN+rVV10 relaxation in VASP, 2 runs (5 atoms): 115 to 255 s each on 8 vCPUs (AMD EPYC, Intel Xeon).", "r²SCAN+rVV10 relaxation in VASP, 2 runs (10 atoms): 491 to 659 s each on 16 vCPUs (Intel Xeon).", "r²SCAN+rVV10 single point with carriers in VASP, 15 runs (10 atoms): 296 to 2,673 s each on 32 vCPUs (AMD EPYC, Intel Xeon).", "rev-vdW-DF2 relaxation in VASP, 2 runs (5 to 10 atoms): 220 to 255 s each on 8 vCPUs (AMD EPYC).", "rev-vdW-DF2 relaxation in VASP (10 atoms): 396 s on 16 vCPUs (Intel Xeon).", "rev-vdW-DF2 single point with carriers in VASP, 15 runs (10 atoms): 128 to 527 s each on 32 vCPUs (AMD EPYC, Intel Xeon).", "rev-vdW-DF2 single point with carriers and spin–orbit coupling in VASP, 8 runs (10 atoms): 817 to 4,180 s each on 32 vCPUs (AMD EPYC, Intel Xeon).", "LDA relaxation in VASP, 2 runs (5 to 10 atoms): 68 to 304 s each on 8 vCPUs (AMD EPYC).", "LDA relaxation in VASP (10 atoms): 322 s on 16 vCPUs (AMD EPYC).", "LDA single point with carriers in VASP, 15 runs (10 atoms): 90 to 414 s each on 32 vCPUs (AMD EPYC, Intel Xeon)."]}